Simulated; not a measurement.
{"property": "capture of carriers at a defect's level", "host": "tetragonal SrTiO₃", "formula": "SrTiO3", "space_group": "I4/mcm", "defect": "Tc on a site of Ti", "symbol": "Tc_Ti", "level": "(+1/0)", "series": ["Capture at the levels of Tc_Ti in tetragonal SrTiO₃", "Capture at the (+1/0) level of Tc_Ti in tetragonal SrTiO₃, alone and with a neighbouring defect", "Capture at the (+1/0) level of defects on a site of Ti in tetragonal SrTiO₃", "Capture at the (+1/0) level of Tc on a cation's site, in several hosts"], "method": "Every value is calculated by DFT, and not measured, in our plane-wave PAW DFT code. Each is under its method's name: the screened hybrid HSE06; DD-r²SCAN, which is r²SCAN with a share of 1/ε∞ = 0.177 of unscreened exact exchange; the middle-range hybrid HISS; or plain r²SCAN, whose gap is too narrow. The cell has 130 sites, on r²SCAN's lattice, with one mean-value k-point and smooth cutoffs centred on 510 eV (HSE06 and HISS) and 540 eV (DD-r²SCAN and r²SCAN). Each charge's start came from a search of many sites, shapes and spins in r²SCAN and HSE06. HSE06 relaxed those starts. To find two states that a downhill path joins, one charge's structure is then given the other charge and relaxed. Each method relaxed both states at those spins, and followed each along the line through the minima, with closed shells kept unpolarised. Lower electronic states were searched for at both minima's structures, and not at the other points. The points take a looser SCF tolerance than the default, which moved a test's energy by under 0.2 meV. Where the carrier leaves its orbital on the defect, the difference of the two curves is extended as a straight line. Levels have Kumagai and Oba's correction (Phys. Rev. B 89, 195205), and count from that method's own band edges. The ions beyond the cell are added, as a second vibration that a point charge displaces, to the relaxation energies, Huang–Rhys factors, light, barriers and cross-sections. Cross-sections follow Alkauskas, Yan and Van de Walle (Phys. Rev. B 90, 075202), on each method's anharmonic curves. All take HSE06's electron–phonon coupling with the bands within 26 meV of the edge, uncorrected for the cell's charge, and a point charge's Sommerfeld factor at HSE06's harmonic mean mass. That analysis is by our own code. There is no spin–orbit coupling, dispersion term, vibrational entropy or narrowing of the gap by vibrations.", "lab_check": {"result": "This kind missed most of the marks that were set before it was compared with measurements. Only its levels passed. The figures are HSE06's, mostly for Si, Ge and GaN, and no gate oxide or silicon nitride was checked.", "levels": "Passed in HSE06 and DD-r²SCAN, and missed in the other two. 55 of 57 were found, and missed by 0.13 eV on average (10% of the gap), and by up to 0.67. DD-r²SCAN's missed by 0.13, HISS's by 0.18 and r²SCAN's by 0.28. Differences within a host missed by 0.14 eV, which is 90% of their mean size, though those over 0.2 eV had the right sign in 93% of pairs. The only three in oxides (Ga₂O₃ and ZnO) were all about 0.4 eV too shallow (34 to 71% of their depth). HSE06's gaps of GaN and AlN are 8% too narrow, and the other hybrids' 5 to 16% too wide. Oxides' gaps may be further off.", "relaxation_energies": "Missed. 20 were too large by 0.17 eV on average (53% of the measured mean), as an offset and not a factor, and the other hybrids' were larger still. In GaN about 0.07 eV of that comes from how the measured ones are defined. Changes within a host were good to 28%, and those over 0.1 eV had the right sign in 96% of pairs. Ten phonon energies were 37% too low, largely as they leave out the ions beyond the cell.", "light": "Missed. All 16 energies were too low, by 0.45 eV on average (17%; DD-r²SCAN's missed by 12% and HISS's by 11%) and by up to 1.3 in ZnO, though changes over 0.2 eV within a host all had the right sign. Ten widths in GaN were within 11% on average, but their order was unreliable.", "cross_sections": "Missed badly. 30 of 44 got a value. The 16 that release under three times their relaxation energy were off by a median factor of 10, and by up to 10⁵. The other 14 were off by a median factor of about 6,000, and by up to 10¹⁰ or more, nearly all too low, as were all 7 at attractive centres.", "barriers": "Missed. The cross-sections' own had a value for only 11, which missed by 0.02 eV on average, or as much as their size. Of the 16 classical barriers on the curves, 8 were under 0.1 eV, and the rest were 0.12 to 2.3 eV. So a high barrier or a small cross-section here doesn't show that the real capture is slow."}, "known_error": "A random sample, of 69 levels of 25 defects, was repeated in HSE06 in a cell about twice as large, at one k-point. In gaps over 2 eV the levels moved by 0.3% of the gap on average, the relaxation energies by 1.5% of their mean and the barriers by 5% of theirs. In narrower gaps those were 1.3%, 7% and 27%, the last mostly in a few cases. Cross-sections typically moved under twofold, but at worst by over 10⁵ (in Ge). By the later, fuller set of those repeats, about one in nine distances between the minima, and one in seven Huang–Rhys factors, moved by 10% or more. Searching 26 crossings in all coordinates changed their barriers by about 20% of their mean, and lowered 5 by over 0.1 eV. In a small cell, VASP's HSE06 repeated 172 sums of the two relaxation energies to 0.3% of their mean in the wider gaps, and to 0.5% in the narrower. In one more it ended in another electronic state, and was 55% higher. A barrier that rests on an extended curve is rough. Searching 47 defects again, with three times the random moves, found a state that was over 0.1 eV lower at 5 of their 154 stable charges (3%), all in oxides.", "definitions": "Q is the mass-weighted distance along the straight line from the higher charge's minimum (x = 0) to the lower's (x = 1). A charge's relaxation energy is its energy at the other's structure above its own minimum. Its phonon energy is from the cell's curvature along Q about that minimum, and its Huang–Rhys factor counts the phonons in its relaxation. A barrier on the curves is the least classical energy at which the two states meet, with the carrier at its band's edge. Tunnelling or a crossing off the line can make a real activation energy far lower, and a repulsive centre's field adds to it. Marcus's is (released − λ)²/4λ, for the mean relaxation energy λ, where the two are within twofold. A capture is inverted if it releases more than the final charge's relaxation energy. Light's energies are vertical ones, between the level and that band's edge. They're given where they lie in the gap and both charges keep the carrier on the defect, and don't show that it glows. A width is at half height, for a Gaussian. It takes one vibration along the line for all those in the cell, and so is narrower than they would give wherever soft and stiff ones both take part. A cross-section is for direct capture by many phonons alone, into one final structure, and is the coefficient over √(3kT/m), with the density-of-states mass. It leaves out capture through excited or hydrogen-like states, other vibrations, Auger capture and light, so a real one can be far larger. The carrier is taken to be in its band, though many oxides trap holes by themselves. A host's atom between the sites, with an empty site beside it, has sometimes just swung aside by about 1 Å, with its bonds whole. A small v is a vacancy.", "notes_with_values_in_HSE06_unless_they_name_another_method": ["This host has a very soft polar vibration, so its values depend more than most on the cell and the lattice.", "Some of these results are doubtful; see the notes after them."], "band_gap_eV": {"HSE06": 3.35, "DD-r²SCAN": 3.75, "HISS": 4.06, "r²SCAN": 2.3}, "level_above_valence_band_eV": {"HSE06": 1.64, "DD-r²SCAN": 1.72, "HISS": 1.82, "r²SCAN": 1.16}, "distance_between_the_minima_u½Å": {"HSE06": 1.49, "DD-r²SCAN": 1.67, "HISS": 1.82, "r²SCAN": 1.32}, "longest_move_of_an_atom_Å": {"HSE06": 0.09, "DD-r²SCAN": 0.09, "HISS": 0.1, "r²SCAN": 0.07}, "part_of_each_relaxation_energy_from_ions_beyond_the_cell_eV": 0.31, "states": [{"charge": 1, "net_spin_μB": 2, "structure_in_HSE06": "One Tc lies on a 6-fold site of Ti, with 6 O at 1.88 to 2.00 Å.", "relaxation_energy_eV": {"HSE06": 0.93, "DD-r²SCAN": 0.94, "HISS": 1.06, "r²SCAN": 0.78}, "phonon_energy_meV": {"HSE06": 49, "DD-r²SCAN": 44, "HISS": 44, "r²SCAN": 48}, "Huang_Rhys_factor": {"HSE06": 16.0, "DD-r²SCAN": 18.0, "HISS": 20.0, "r²SCAN": 13.0}}, {"charge": 0, "net_spin_μB": 3, "structure_in_HSE06": "One Tc lies on a 6-fold site of Ti, with 6 O at 1.97 to 2.00 Å.", "relaxation_energy_eV": {"HSE06": 0.96, "DD-r²SCAN": 0.97, "HISS": 1.09, "r²SCAN": 0.79}, "phonon_energy_meV": {"HSE06": 51, "DD-r²SCAN": 45, "HISS": 45, "r²SCAN": 50}, "Huang_Rhys_factor": {"HSE06": 16.0, "DD-r²SCAN": 18.0, "HISS": 21.0, "r²SCAN": 13.0}}], "electron_capture": {"reaction": "Tc_Ti(+1) + e⁻ → Tc_Ti(0)", "centre": "attractive", "energy_released_eV": {"HSE06": 1.72, "DD-r²SCAN": 2.03, "HISS": 2.24, "r²SCAN": 1.14}, "barrier_on_the_curves_eV": {"r²SCAN": 0.04}, "Marcus's_barrier_eV": {"HSE06": 0.16, "DD-r²SCAN": 0.3, "HISS": 0.32, "r²SCAN": 0.04}, "emitted_light_eV": {"HSE06": 0.75, "DD-r²SCAN": 1.06, "HISS": 1.15, "r²SCAN": 0.35}, "its_width_at_0_K_eV": {"HSE06": 0.58, "DD-r²SCAN": 0.56, "HISS": 0.59}, "absorbed_light_that_frees_the_carrier_eV": {"HSE06": 2.65, "DD-r²SCAN": 2.97, "HISS": 3.3, "r²SCAN": 1.92}, "doubts_on_the_cross_section": "An attractive centre often captures much faster through its hydrogen-like states.", "direct_multiphonon_cross_section_at_300_K_cm²": {"HSE06": 8.3e-17, "DD-r²SCAN": 7.9e-18, "HISS": 5.4e-18, "r²SCAN": 3.9e-16}, "its_range_among_the_hybrids_in_decades": 1.2, "in_HSE06": {"coupling_eV_per_u½Å": 0.069, "coupling_taken_at": "Tc_Ti(+1)", "Sommerfeld_factor_at_300_K": 1.2, "coefficient_at_300_K_cm³_per_s": 9.5e-10, "cross_section_cm²": {"150 K": 7.3e-17, "450 K": 1.2e-16}, "its_activation_energy_near_300_K_eV": 0.02}}, "hole_capture": {"reaction": "Tc_Ti(0) + h⁺ → Tc_Ti(+1)", "centre": "neutral", "energy_released_eV": {"HSE06": 1.64, "DD-r²SCAN": 1.72, "HISS": 1.82, "r²SCAN": 1.16}, "barrier_rests_on_an_extended_curve_in": "HSE06, DD-r²SCAN, HISS and r²SCAN", "barrier_on_the_curves_eV": {"r²SCAN": 0.04}, "Marcus's_barrier_eV": {"HSE06": 0.12, "DD-r²SCAN": 0.15, "HISS": 0.13, "r²SCAN": 0.05}, "emitted_light_eV": {"HSE06": 0.7, "DD-r²SCAN": 0.78, "HISS": 0.76, "r²SCAN": 0.38}, "its_width_at_0_K_eV": {"HISS": 0.58}, "absorbed_light_that_frees_the_carrier_eV": {"HSE06": 2.6, "DD-r²SCAN": 2.7, "HISS": 2.91, "r²SCAN": 1.95}, "direct_multiphonon_cross_section_at_300_K_cm²": {"HSE06": 4.8e-17, "DD-r²SCAN": 2.8e-17, "HISS": 4.3e-17, "r²SCAN": 2.3e-16}, "its_range_among_the_hybrids_in_decades": 0.2, "in_HSE06": {"coupling_eV_per_u½Å": 0.0091, "coupling_taken_at": "Tc_Ti(+1)", "Sommerfeld_factor_at_300_K": 1.0, "coefficient_at_300_K_cm³_per_s": 3.1e-10, "cross_section_cm²": {"150 K": 4.8e-17, "450 K": 5.9e-17}, "its_activation_energy_near_300_K_eV": 0.01}}, "agreement_between_methods": {"the_level_lies": {"in the gap's lower half": "HSE06, DD-r²SCAN and HISS", "in the gap's upper half": "r²SCAN"}, "the_lower_barrier_on_the_curves_is": {"neither, within 0.05 eV or both too high": "HSE06 and r²SCAN", "the hole's": "DD-r²SCAN and HISS"}, "the_electron's_capture_is": {"inverted": "HSE06, DD-r²SCAN, HISS and r²SCAN"}, "the_hole's_capture_is": {"inverted": "HSE06, DD-r²SCAN, HISS and r²SCAN"}, "range_of_λ_among_the_hybrids_as_percent_of_its_mean": 13}, "atoms_in_HSE06": {"orbital_that_takes_the_carrier": "By Löwdin's projections at x = 0.5 and one k-point, which can make like atoms differ, it has 56% on Tc1 (mostly d), 9% on O1 (mostly p), 9% on O2 (mostly p), 7% on O3 (mostly p) and 6% on O4 (mostly p), and 2% on the half of the atoms that is furthest from the defect.", "bonds_and_near_distances_that_change_most_Å_from_+1_to_0": ["O1–Ti4 2.119 → 1.980", "Ti3–O2 2.087 → 1.958", "Ti2–O3 2.040 → 1.918", "Ti1–O4 2.001 → 1.906", "O1–Tc1 1.882 → 1.971", "O2–Tc1 1.894 → 1.976"], "columns": "atom | place at x = 0, in Å from the defect's middle | move to x = 1, in Å | moments at x = 0 and 1, in μB | Bader charges likewise", "nearest_atoms": ["Tc1 | 0.00 0.00 0.00 | 0.00 0.00 0.00 | 1.42 2.18 | 2.42 2.18", "O1 | 0.03 0.07 1.88 | -0.01 0.02 0.09 | 0.07 0.10 | -1.24 -1.31", "O2 | -1.38 1.29 -0.09 | -0.06 0.05 0.00 | 0.07 0.10 | -1.25 -1.31", "O3 | 1.42 -1.30 0.01 | 0.06 -0.04 0.04 | 0.06 0.08 | -1.27 -1.30", "O4 | 0.01 -0.08 -1.95 | 0.00 -0.01 -0.05 | 0.05 0.08 | -1.28 -1.30", "O5 | -1.33 -1.45 0.04 | 0.01 -0.01 0.01 | 0.10 0.10 | -1.29 -1.31", "O6 | 1.37 1.46 -0.08 | -0.01 0.00 -0.01 | 0.07 0.08 | -1.29 -1.30", "Sr1 | 2.75 0.00 -1.95 | 0.00 -0.01 0.00 | 0.01 0.01 | 1.64 1.64", "Sr2 | -0.03 -2.78 -1.94 | 0.01 0.00 0.00 | 0.01 0.01 | 1.64 1.64", "Sr3 | -0.03 2.78 -1.95 | -0.01 -0.01 0.01 | 0.01 0.01 | 1.64 1.64", "Sr4 | 2.75 0.00 2.00 | -0.01 0.00 0.00 | 0.01 0.01 | 1.64 1.64", "Sr5 | -2.80 -0.01 -1.95 | 0.00 0.01 0.01 | 0.01 0.01 | 1.64 1.64", "Sr6 | -0.03 -2.78 2.00 | 0.00 0.02 -0.01 | 0.01 0.01 | 1.64 1.64", "Sr7 | -0.02 2.78 2.00 | -0.01 -0.02 -0.01 | 0.01 0.01 | 1.64 1.64", "Ti1 | -0.05 0.00 -3.95 | 0.00 0.00 0.04 | 0.01 0.02 | 2.41 2.41", "Ti2 | 2.77 -2.83 0.05 | -0.03 0.04 0.00 | 0.01 0.02 | 2.40 2.40", "Ti3 | -2.84 2.78 0.03 | 0.03 -0.04 0.02 | 0.01 0.02 | 2.40 2.40", "Ti4 | -0.04 -0.01 4.00 | -0.01 0.01 -0.05 | 0.00 0.01 | 2.40 2.40"]}, "curves_in_HSE06": {"columns": "x | Q in u½Å | the cell's energy in eV above its own minimum, of Tc_Ti(+1) | of Tc_Ti(0). Brackets mark a point that the curve leaves out, as one charge's electrons are changing their state there or before it, and a dash one that wasn't obtained.", "points": ["-1.92 | -2.86 | 2.616 | –", "-1.44 | -2.14 | 1.413 | (3.378)", "-0.96 | -1.42 | 0.610 | 2.430", "-0.47 | -0.70 | 0.144 | 1.390", "0.00 | 0.00 | 0.000 | 0.652", "0.25 | 0.37 | 0.040 | 0.370", "0.50 | 0.74 | 0.159 | 0.166", "0.75 | 1.12 | 0.357 | 0.042", "1.00 | 1.49 | (0.621) | 0.000", "1.46 | 2.17 | (1.210) | 0.147", "1.92 | 2.86 | – | 0.616", "2.37 | 3.52 | – | 1.421", "2.81 | 4.18 | – | 2.629"]}, "host_crystal": {"primitive_cell_Å": ["-5.5178 0.0000 0.0000", "0.0000 -5.5178 0.0000", "2.7589 2.7589 3.9129"], "supercell_matrix": [[-2, 1, 0], [-1, -1, 1], [2, 1, 3]], "nearest_image_Å": 12.3, "means_over_directions_in_r²SCAN": {"optical_permittivity": 5.65, "static_permittivity": 335.0, "mean_longitudinal_optical_phonon_meV": 91}, "masses_of_one_band_and_valley_in_HSE06": {"electron": {"density_of_states": 1.0, "harmonic_mean": 0.59}, "hole": {"density_of_states": 3.2, "harmonic_mean": 1.2}}}, "notes_on_the_results": {"notes_with_values_in_HSE06_unless_they_name_another_method": ["In HSE06, DD-r²SCAN and r²SCAN the carrier changes its orbital on the defect between the minima. The curves keep to one orbital, so barriers beyond that change are less sure.", "In the search for starts, HSE06's perfect cell of this host gained energy by distorting, and a defect's two charges may take unequal parts of that gain."]}, "run_times": ["HSE06 relaxation and search for lower electronic states in our DFT code, 3 runs (130 atoms): 24 to 36 s each on one H100.", "HSE06 in our DFT code: both charges' relaxations, the points of both curves, and the searches for lower electronic states (130 atoms): 275 s on one H100.", "HSE06 relaxation of the perfect supercell, and band edges in the primitive cell, in our DFT code (130 atoms): 22 s on one H100.", "HSE06 electron–phonon couplings with the band edges in our DFT code (130 atoms): 143 s on one H100.", "DD-r²SCAN in our DFT code: both charges' relaxations, the points of both curves, and the searches for lower electronic states (130 atoms): 266 s on one H100.", "DD-r²SCAN relaxation of the perfect supercell, and band edges in the primitive cell, in our DFT code (130 atoms): 32 s on one H100.", "HISS in our DFT code: both charges' relaxations, the points of both curves, and the searches for lower electronic states (130 atoms): 329 s on one H100.", "HISS relaxation of the perfect supercell, and band edges in the primitive cell, in our DFT code (130 atoms): 38 s on one H100.", "r²SCAN in our DFT code: both charges' relaxations, the points of both curves, and the searches for lower electronic states (130 atoms): 972 s on 32 vCPUs (AMD EPYC 9755).", "r²SCAN relaxation of the perfect supercell, and band edges in the primitive cell, in our DFT code (130 atoms): 18 s on 32 vCPUs (Intel Xeon)."]}